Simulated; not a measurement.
{"formula": "V5Rh6Ge", "space_group": "Immm", "property": "orbital make-up of the electronic states", "method": {"name": "r²SCAN, with Löwdin's projections of the states", "program": "our DFT code", "known_error": "In our tests on 61 crystals, our DFT code and VASP agreed within 0.05 eV on a centre and 1 point on a share nine times in ten, but another choice of orbitals often changes a share by 10 to 60% of itself, and typically moves a centre by 0.1 eV, or by 0.3 for an early metal's d and 0.7 for a metal's p."}, "notes": ["Our DFT code projects the states on free atoms' orbitals, made orthogonal by Löwdin's method, and our own script averages over energy, so counts and shares are approximate.", "A shell's centre is the mean energy of the middle 80% of its filled states, over all its element's atoms, and its marks are the means around their 10% and 90% points. Its count includes its share of the bonds, so a formally empty shell has one too.", "Energies are from the Fermi level, and states are counted down to −12 eV, or −17 for V 3d, Ge 4s and Ge 4p. A shell may have gaps between its marks, so its centre is a mean and needn't be a level. Weight in a distant band can pull a mark far out, and the centre too.", "Densities of states are of both spins, and are converged to about 5%, except beside narrow peaks and in dips. Those at the Fermi level are averaged over about 0.1 eV, so beside a steep edge they take in its tail.", "The rest of the states lies in shells that aren't named, such as most elements' outer s, or in no orbital, as between the atoms. Most metals' empty p shells aren't projected on, so their neighbours' counts and shares take in part of that weight.", "The remaining notes are on the crystal's structure and ground state.", "r²SCAN can give a metal moments that are too large, or that the real one lacks, and can choose the wrong order."], "structure": {"cell": {"a": 3.998, "b": 6.982, "c": 11.694}, "sites": [["V", "2a", 0, 0, 0], ["V", "4i", 0, 0, 0.308], ["V", "4j", 0.5, 0, 0.1449], ["Rh", "4h", 0, 0.2184, 0.5], ["Rh", "8l", 0, 0.2708, 0.1693], ["Ge", "2d", 0.5, 0, 0.5]], "relaxed_in": "r²SCAN", "starting_structure": "a calculated one from the Alexandria database"}, "values": {"filled_shells": {"V 3d": {"electrons_per_atom": 3.8, "centre_eV": -2.2, "lower_mark_eV": -4.8, "upper_mark_eV": -0.5}, "Rh 4d": {"electrons_per_atom": 8.3, "centre_eV": -3.4, "lower_mark_eV": -5.2, "upper_mark_eV": -1.5}, "Ge 4s": {"electrons_per_atom": 1.4, "centre_eV": -9.99, "lower_mark_eV": -11.0, "upper_mark_eV": -2.9}, "Ge 4p": {"electrons_per_atom": 2.9, "centre_eV": -4.7, "lower_mark_eV": -6.6, "upper_mark_eV": -1.1}}, "states_at_the_fermi_level_per_eV_per_atom": 0.34, "mean_states_per_eV_per_atom_in_ranges_from_the_fermi_level": {"−1.5 to 0 eV": 0.85, "−0.3 to 0 eV": 0.4, "0 to 0.3 eV": 0.53, "0 to 1.5 eV": 1.21}, "shares_at_the_fermi_level_percent": {"V 3d": 63, "Rh 4d": 28, "Ge 4p": 2, "the rest": 7}, "states_at_the_fermi_level_per_eV_per_atom_of_its_element": {"V 3d": 0.52, "Rh 4d": 0.19, "Ge 4s": 0.017, "Ge 4p": 0.072}}, "ground_state": {"method": "r²SCAN", "program": "our DFT code", "energy_above_hull_meV_per_atom": 0, "magnetic_order": "antiferromagnetic"}, "notes_on_the_results": {"notes": ["Within 1.5 eV of the Fermi level the density of states, per eV and atom and averaged over about 0.1 eV, is highest (1.80) at +0.75 eV. Within 1.5 eV of the Fermi level it is lowest (0.33) at −0.05 eV."]}, "run_times": {"this_property": ["Our DFT code, r²SCAN single point with density of states (24 atoms, 135 k-points, 1,020-point k-mesh for the density of states, spin-polarised): 3.4 min on 16 vCPUs (AMD EPYC)."]}}